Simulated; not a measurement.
{"formula": "Tl2PtCl6", "space_group": "Fm-3m", "property": "Seebeck coefficient against doping and temperature", "of": {"carriers": "holes"}, "method": {"name": "Boltzmann equation at a constant relaxation time, on r²SCAN's bands with spin–orbit coupling and without rVV10", "program": "The DFT code and BoltzTraP2 26.3.1", "known_error": "In our only tests with gaps over 1 eV in r²SCAN, on three oxides and TiCoSb, whose gaps reach 2.2 eV, it fell short of all 14 measured coefficients, typically by a third."}, "notes": ["BoltzTraP2 interpolated the bands from 57 k-points that symmetry leaves distinct, and misses further points near the edges by about 1 meV.", "Each mass is that of one parabolic band with as many holes and the same conductivity or Seebeck coefficient.", "While one sign of carrier conducts, the coefficient depends on how the relaxation time changes with energy, and not on its length. The second set of values has scattering in proportion to the density of states, which in doped crystals missed measurements by more, nearly always falling short, and sometimes had the wrong sign.", "Doping only moves the Fermi level in the static crystal's bands, which is crude at 10²¹ per cm³. Phonon drag and polarons are left out, and whether the crystal can be so doped or so heated isn't calculated.", "The remaining notes are on the crystal's structure and ground state.", "In our tests on compounds of Rh, Ir, Pd, Pt or Au with oxygen or a halogen, the gap in r²SCAN+rVV10 was typically 30 to 50% narrower than HSE06's, which may itself be too wide."], "caution": "Some of these results are doubtful; see the notes after them.", "structure": {"cell": {"a": 9.694}, "sites": [["Tl", "8c", 0.25, 0.25, 0.25], ["Pt", "4a", 0, 0, 0], ["Cl", "24e", 0.2399, 0, 0]], "relaxed_in": "r²SCAN+rVV10", "starting_structure": "a measured one from the Crystallography Open Database"}, "values": {"net_doping_per_cm3": [1e+18, 1e+19, 1e+20, 1e+21], "seebeck_coefficient_microvolt_per_K": {"300 K": [756, 557, 359, 161], "600 K": [797, 598, 400, 197], "900 K": [816, 620, 422, 220]}, "seebeck_coefficient_with_scattering_by_density_of_states_microvolt_per_K": {"300 K": [757, 559, 364, 189], "600 K": [825, 626, 428, 227], "900 K": [823, 638, 439, 235]}, "conductivity_over_relaxation_time_1e18_per_ohm_m_s": {"300 K": [0.011, 0.11, 1.1, 11], "600 K": [0.011, 0.11, 1.1, 10], "900 K": [0.01, 0.1, 1.0, 9.9]}, "undoped_seebeck_coefficient_microvolt_per_K": {"900 K": -488}, "undoped_seebeck_coefficient_with_scattering_by_density_of_states_microvolt_per_K": {"900 K": -825}, "undoped_conductivity_over_relaxation_time_1e18_per_ohm_m_s": {"900 K": 0.00086}, "undoped_carriers_of_each_sign_per_cm3": {"900 K": 2.1e+16}, "fermi_level_below_the_valence_band_top_eV": {"300 K": [-0.17, -0.11, -0.05, 0.03], "600 K": [-0.38, -0.26, -0.14, 0.0], "900 K": [-0.6, -0.42, -0.24, -0.04]}, "conductivity_mass_in_electron_masses": {"300 K": [2.5, 2.5, 2.5, 2.5], "600 K": [2.6, 2.6, 2.7, 2.7], "900 K": [2.8, 2.8, 2.8, 2.9]}, "seebeck_mass_in_electron_masses": {"300 K": [7.6, 7.6, 7.5, 6.8], "600 K": [5.2, 5.2, 5.2, 4.7], "900 K": [4.1, 4.1, 4.1, 3.8]}, "highest_power_factor_over_relaxation_time_1e10_W_per_m_K2_s": {"300 K": 29, "600 K": 41, "900 K": 48}, "doping_at_that_power_factor_per_cm3": {"300 K": 9e+20, "600 K": 1e+21, "900 K": 1e+21}, "seebeck_coefficient_at_that_power_factor_microvolt_per_K": {"300 K": 174, "600 K": 197, "900 K": 220}, "gap_of_these_bands_eV": 1.63}, "ground_state": {"method": "r²SCAN+rVV10", "program": "dft", "energy_above_hull_meV_per_atom": 0, "magnetic_order": "none"}, "notes_on_the_results": {"notes": ["The bands have a gap of 1.63 eV, against a gap of 1.70 eV without spin–orbit coupling.", "Within 0.3 eV of their top, the valence bands have maxima at W (6 valleys) and at W (6 valleys, 0.23 eV lower). Valleys with a barrier of under 15 meV between them count as one.", "At 900 K and light doping, the undoped crystal's own electrons and holes shrink the second set's values, which then hang on the gap.", "The undoped values hang on the gap, and the coefficient above all on the assumption that electrons and holes have the same relaxation time. At 900 K they hold only for a perfect crystal, since a real one's defects can outnumber so few carriers. At 900 K the coefficient can be tens of μV/K off, since the sums count no state over 18 kT from the Fermi level. At 300 and 600 K the gap is too wide for the sums to give them.", "The highest power factor is sought among the dopings of 10¹⁷ to 10²¹ per cm³ that give the coefficient the carriers' own sign, and leave the Fermi level within 0.5 eV of the gap. At 600 and 900 K it is still rising at one of those limits."]}, "run_times": {"this_property": ["r²SCAN single point, 2 runs (9 atoms): 5 s (4×4×4 k-mesh) and 5 s (6×6×6 k-mesh) on 4 vCPUs (AMD EPYC).", "r²SCAN single point with band energies, 2 runs (9 atoms, 4×4×4 k-mesh): 6 s (bands at 21 k-points) and 6 s (bands at 19 k-points) on 4 vCPUs (AMD EPYC).", "r²SCAN+SOC single point with band energies, 2 runs (9 atoms, 4×4×4 k-mesh): 9 s (bands at 16 k-points) and 15 s (bands at 62 k-points) on 16 vCPUs (AMD EPYC).", "r²SCAN+SOC single point with band energies (9 atoms, 4×4×4 k-mesh, bands at 3 k-points): 11 s on 4 vCPUs (AMD EPYC).", "BoltzTraP2, band interpolation and Boltzmann transport (9 atoms, 10 bands, 57 irreducible k-points): 6 s on 4 vCPUs (AMD EPYC).", "BoltzTraP2, band interpolation and search for valleys (9 atoms, 10 bands, 57 irreducible k-points): 2 s on 4 vCPUs (AMD EPYC).", "Together these used 9.1 vCPU-minutes."]}}